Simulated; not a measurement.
{"formula": "MgHgTe2", "space_group": "I-42d", "property": "point defect", "of": {"defect": "Te vacancy"}, "method": {"name": "DD-RSH-CAM supercell at one k-point, with the atoms held where r²SCAN+rVV10 left them after a search in PBEsol, and corrected for its size", "program": "VASP 6.6.1, with our DFT code for the band gap and the permittivities, and pydefect 0.10.1 for the correction", "known_error": "Seven anion vacancies' levels were 0.2 eV from measured ones on average."}, "notes": ["Charges from +2 to 0 were calculated, in a supercell of 48 atoms whose images lie 12.1 Å apart. There, at one mean-value k-point, away from Γ, VASP relaxed eight defect structures with PBEsol, and then, with r²SCAN+rVV10, the best at each charge that the defect held. A relaxation stops, often at its first step in the second functional, once it is predicted to gain under 4 meV more in the first or 8 meV in the second, and that gain is counted. One that runs out of steps may have up to 50 meV left. The size correction (after Kumagai and Oba) uses a static permittivity of 12.3 to 13.8 by axis.", "Only the nearest neighbours are listed, so longer bonds may be left out.", "The remaining notes are on the crystal's structure and ground state.", "The gap in r²SCAN+rVV10 is typically 20 to 30% too narrow, by our tests.", "With spin–orbit coupling a gap in r²SCAN+rVV10 is usually too narrow, so it needn't be nearer the real one than the gap without."], "caution": "Some of these results are doubtful; see the notes after them.", "structure": {"cell": {"a": 6.464, "c": 13.029}, "sites": [["Mg", "4a", 0, 0, 0], ["Hg", "4b", 0, 0, 0.5], ["Te", "8d", 0.2431, 0.25, 0.125]], "relaxed_in": "r²SCAN+rVV10", "starting_structure": "a calculated one from the Alexandria database"}, "values": {"host_band_gap_eV": 2.02, "stable_charges": null, "transition_levels": [{"charges": "+2/0", "above_valence_band_eV": 1.07, "below_conduction_band_eV": 0.95}]}, "ground_state": {"method": "r²SCAN+rVV10", "program": "our DFT code", "energy_above_hull_meV_per_atom": 15, "magnetic_order": "none"}, "notes_on_the_results": {"notes": ["VASP then ran DD-RSH-CAM on three of the defect's structures and on the perfect cell, with the atoms held. Those are the states that were stable in r²SCAN or might become so, and the hybrid hasn't tested any other charge. The valence-band top is the perfect cell's highest level, moved by r²SCAN's step from its k-point to the true top, and the gap of 2.0 eV is DD-RSH-CAM's by our DFT code. These values leave out spin–orbit coupling, which narrows the ground state's gap by 0.24 eV. DD-RSH-CAM's share of exact exchange falls from 100% at short range to 13% at long range, which is the inverse of the crystal's electronic permittivity, and is half way between at 0.4 Å.", "The study in r²SCAN has these doubts. A separate search, for the crystal's doping limits, found this defect lower, with a formation energy at the valence-band top of 4.13 eV at a charge of −2. So which charges are stable isn't settled, nor is any level or energy that this undercuts. The hybrid ran only on its structures, so a level beside a charge of −2 isn't settled here either.", "As the Fermi level rises through the gap, the defect's charge seems to go from +2 to 0. (+2/0) lies 1.07 eV above the valence-band top and 0.95 eV below the conduction-band bottom. It takes more than one electron at once (negative U), and there the charge +1 lies 0.58 eV higher. No negative state was found to be stable in the gap.", "Counting from the valence-band top, the study from r²SCAN+rVV10's energies, in HSE06's gap of 1.6 eV, has (+2/0) at 0.67 eV. That puts (+2/0) 0.96 eV below HSE06's conduction-band bottom.", "At a charge of +2, its 2 nearest Mg (at first 2.78 Å away) move about 0.7 Å outwards, and its 2 nearest Hg (at first 2.83 Å away) move about 0.7 Å outwards. At a charge of 0, one Hg atom nearby moves 1.8 Å towards the site, and then has 2 Mg at 3.06 to 3.33 Å and 3 Te at 3.32 to 3.65 Å.", "No run was made at a negative charge, since the search stops where PBEsol shows no level of the defect's own for more electrons, so such a state isn't ruled out.", "Another form of this crystal is 3 meV per atom lower, so this one may be unstable to a distortion that this supercell can't hold."]}, "run_times": {"this_property": ["Our DFT code, r²SCAN DFPT permittivity and Born charges with their ground state (8 atoms, 75 k-points, further k-points of its own for the field's response): 27 s on 16 vCPUs (AMD EPYC).", "Our DFT code, RPA@r²SCAN dielectric matrix at one q-point with its ground state (8 atoms, 4 k-points, 1,135 empty bands, 150 eV screening cutoff): 32 s on 16 vCPUs (AMD EPYC).", "Our DFT code, DD-RSH-CAM single point (8 atoms, 75 k-points): 95 s on 16 vCPUs (Intel Xeon).", "Our DFT code, r²SCAN single point, 2 runs (8 atoms): 9 s (32 k-points) and 13 s (147 k-points) on 4 vCPUs (AMD EPYC).", "Our DFT code, r²SCAN single point with band energies, 3 runs (8 atoms): from 9 s (32 k-points, bands at 3 k-points) to 14 s (75 k-points, bands at 4 k-points) on 4 vCPUs (AMD EPYC), summing to 36 s.", "Our DFT code, HSE06 single point (8 atoms, 75 k-points): 50 s on 16 vCPUs (AMD EPYC).", "Our DFT code, r²SCAN DFPT Γ-point phonons, permittivity and Born charges with their ground state (8 atoms, 75 k-points, further k-points of its own for the field's response): 32 s on 16 vCPUs (AMD EPYC).", "pydefect, finite-size charge corrections, 11 runs: 2 to 4 s each on 4 vCPUs, summing to 26 s.", "Its runs, timed or not, include those on the perfect crystal, and the semilocal search for the defect's structures."]}}